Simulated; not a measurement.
{"molecule": "Al(GeH3)Cl2", "what": "The cross section and rate for the ionisation of dichloro(germyl)aluminium by electrons, with its polarisability, in the gas", "formula": "H3AlCl2Ge", "ligands": {"GeH3": "germyl"}, "about": "Each species is calculated as one molecule in vacuum, in its lowest form found. Molecules are chosen to fill series, and some have never been made.", "series": ["The ions of M(GeH3)Cl2, in the gas", "The ions of AlCl2X, in the gas"], "method": {"structure": "The lowest form found of the neutral, a singlet, from starts that the learned potential OrbMol-v2 proposed. It was relaxed in ωB97X-D3(BJ), in PySCF.", "cross_section": "The binary-encounter-Bethe (BEB) model of Kim and Rudd (Phys. Rev. A 50, 3954), a formula with no fitted constant, on the binding and kinetic energies of Hartree–Fock orbitals from PySCF 2.15.1. Those are in def2-TZVP. The level with the largest share (95%) of the orbital that ωB97X-D3(BJ)'s ion lacks is moved to ωB97M-V's vertical ionisation energy, as is any that lies above that, and the others keep Hartree–Fock's energies, which are often too deep. The rates depend strongly on those levels, so they're rougher than the peak. It's the total over all the ions that a collision gives, but leaves out excitation followed by autoionisation. Orbitals of like energies are listed together. Atoms beyond Ne have that basis uncontracted, and SBKJC core potentials, after Huo and Kim (Chem. Phys. Lett. 319, 576). Ionisation from those cores is left out.", "on_G₀W₀'s_levels": "The same sum, on ωB97X-D3(BJ)'s orbitals in that basis, with their binding energies from PySCF's G₀W₀ (density-fitted, by analytic continuation), and with no level moved. Each estimates a band of the photoelectron spectrum, without spin–orbit coupling, though beyond about 20 eV a real band often breaks up into satellites. Levels that DFT puts deeper than 40 eV only keep DFT's energies, and are marked so. A level's make-up is Löwdin's, in the free atoms' orbitals.", "dipole_and_polarisability": "ωB97M-V without its VV10 term, in PySCF, with all electrons in x2c-TZVPPall and diffuse functions. The polarisability is the electronic part alone, from the dipole in small static fields."}, "checks_against_measurements": ["On 13 measured peak cross sections of main-group molecules (etchants, CO2 and halides of Si, Ga, Ge and Sn), BEB on Hartree–Fock's levels is off by a mean of 1.54 Å² (20.6%), and it misses the limits that were set beforehand (20% in values, 50% in their differences, and 85% of those with the right sign). Its mean signed error is -9.8%, and its largest is 3.71 Å². Its differences between related molecules are 38% off, and 10 of the 11 that are clearly not zero have the right sign. On those 13, BEB on G₀W₀'s levels is off by 22.7%, and misses the limits too. On 7 more (alcohols, oxides of nitrogen and C2H2), which are too few to judge, the two are off by 12.5% and 20.6%, or 16.1% and 19.5% with a rough value for SiMe4.", "The rates, and the cross sections away from the peak, aren't checked.", "On 240 measured photoelectron bands up to 20 eV, of 50 small closed-shell molecules with no metal (matched in order), G₀W₀ is off by a mean of 0.24 eV (1.6%) and at most 1.0 eV, which passes the limit of 3% that was set beforehand. On 58 measured first bands of closed shells, many with heavy atoms, G₀W₀ is off by a mean of 0.15 eV (1.3%) and at most 0.5 eV, which passes the limit of 3% that was set beforehand. Radicals' aren't checked.", "On 16 measured polarisabilities (of hydrides, halides, three metallocenes and OsO4), ωB97M-V is off by a mean of 0.31 Å³ (3.6%), which passes the limit of 6% that was set beforehand, as do its trends. It had no case like this one, so this counts as unchecked."], "vertical_ionisation_energy_eV": {"ωB97M-V": 10.35, "PBE0-D3(BJ)": 10.17, "r²SCAN-D4": 10.03, "B2GP-PLYP-D3(BJ)": 10.31, "CCSD(T)": 10.43}, "Hartree–Fock_orbitals_[binding_eV,kinetic_eV,electrons]": [[10.8, 15.0, 2, "moved to the ionisation energy"], [12.6, 22.9, 2], [12.8, 22.6, 2], [13.0, 14.8, 4], [13.4, 19.8, 4], [14.4, 22.2, 2], [16.1, 18.1, 2], [20.4, 8.4, 2], [29.6, 14.2, 4]], "BEB_cross_section_Å²": {"12 eV": 0.296, "15 eV": 1.89, "20 eV": 5.43, "30 eV": 9.88, "50 eV": 12.9, "70 eV": 13.2, "100 eV": 12.4, "200 eV": 9.3, "500 eV": 5.21, "1000 eV": 3.09}, "its_peak": {"eV": 64, "Å²": 13.2}, "BEB_rate_coefficient_for_Maxwellian_electrons_m³_per_s": {"kT = 2 eV": {"value": 2.7e-16, "with_the_methods'_highest_and_lowest_ionisation_energies": [2.6e-16, 3e-16]}, "kT = 3 eV": {"value": 2.5e-15, "with_the_methods'_highest_and_lowest_ionisation_energies": [2.5e-15, 2.7e-15]}, "kT = 5 eV": {"value": 1.8e-14, "with_the_methods'_highest_and_lowest_ionisation_energies": [1.8e-14, 1.9e-14]}, "kT = 10 eV": {"value": 9.7e-14, "with_the_methods'_highest_and_lowest_ionisation_energies": [9.7e-14, 9.9e-14]}}, "on_G₀W₀'s_levels": {"G₀W₀_levels_[binding_eV,kinetic_eV,electrons,make-up]": [[10.6, 15.9, 2, "42% Ge 4p, 28% Cl 3p"], [11.9, 23.5, 2, "93% Cl 3p"], [12.2, 22.9, 2, "99% Cl 3p"], [12.5, 16.6, 2, "37% H 1s, 32% Cl 3p"], [12.6, 14.7, 2, "50% H 1s, 38% Ge 4p"], [12.8, 17.8, 2, "56% Cl 3p"], [12.8, 19.6, 2, "80% Cl 3p"], [13.6, 22.1, 2, "87% Cl 3p"], [15.2, 17.6, 2, "67% Cl 3p"], [18.7, 8.4, 2, "53% Ge 4s, 34% H 1s"], [25.1, 14.3, 4, "84% Cl 3s"]], "BEB_cross_section_Å²": {"12 eV": 0.246, "15 eV": 2.35, "20 eV": 6.21, "30 eV": 11.0, "50 eV": 14.2, "70 eV": 14.3, "100 eV": 13.4, "200 eV": 9.97, "500 eV": 5.55, "1000 eV": 3.29}, "its_peak": {"eV": 62, "Å²": 14.4}, "BEB_rate_coefficient_for_Maxwellian_electrons_m³_per_s": {"kT = 2 eV": 3.1e-16, "kT = 3 eV": 3e-15, "kT = 5 eV": 2.1e-14, "kT = 10 eV": 1.1e-13}, "agreement": "Its first level, at 10.55 eV, is 2% above ωB97M-V's vertical ionisation energy. Its peak is 9% above that on Hartree–Fock's levels, and its rate at kT = 3 eV is 17% above theirs."}, "in_ωB97M-V": {"dipole_moment_D": 1.33, "mean_polarisability_Å³": 13.2}, "atoms_in_ωB97X-D3(BJ)_Å": "Al 0.000 0.000 0.000; Ge 0.936 -0.870 -2.073; H -0.165 -1.465 -2.960; H 1.610 0.265 -2.856; H 1.988 -1.952 -1.801; Cl -1.862 0.941 0.030; Cl 1.026 -0.133 1.812", "run_times": ["ωB97X-D3(BJ) relaxations of a neutral species, with its vibrations, and its single points in four functionals and with spin–orbit coupling, and its ions at that structure, its Hartree–Fock orbitals and its dipole in small fields, in PySCF (7 atoms): 715 s on 4 vCPUs (AMD EPYC).", "ωB97X-D3(BJ) single points of a neutral and its cation, with the neutral's Hartree–Fock orbitals and G0W0 levels, in PySCF (7 atoms): 79 s on 4 vCPUs (Intel Xeon)."]}